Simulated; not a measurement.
{"series": "HfO2 with n Si on cation sites, in a cell of 32 formula units, as a (111) film at -2% strain", "what_changes": "the number n", "about": "These values are gathered from the members' own records, and the series may have further members that aren't given here. A pair of members is compared in the methods that have both. The methods disagree on it if two put it in opposite orders, each by more than any stated margin, and it's otherwise too close to tell if one is within that margin. Signs are counted likewise. A percentage is null where the mean size is within the margin. Agreement between methods doesn't show that they're right.", "quantities": [{"quantity": "the monoclinic (P2₁/c) phase's energy over that of the polar phase in the film's named orientation, in meV per formula unit"}, {"quantity": "the best-oriented polar phase's energy over that of the polar phase in the film's named orientation, in meV per formula unit"}, {"quantity": "the polar phase's gap, in eV", "methods_and_checks": ["DFT, from structures that the learned potential PET-MAD proposed. Each semilocal functional has its own relaxations, and any other method is a single point on those of r²SCAN+rVV10. A film is a bulk cell, strained from its own composition's stress-free polar phase. The gap counts a defect's level. The nearest checks against measurements follow. The HSE06 gap, against a film of Hf0.5Zr0.5O2: 6% too high on 1 value (mark 10%). This met our marks."], "agreement": {"margin": 0.03, "all methods": {"on_each_pair's_order": {"agree": 0, "disagree": 0, "too_close_to_tell": 1}}, "r²SCAN against r²SCAN+rVV10": {"on_each_pair's_order": {"agree": 0, "disagree": 0, "too_close_to_tell": 1}, "mean_difference": 0.01, "mean_absolute_difference_as_percent_of_the_mean_size": 0.2}, "PBEsol against r²SCAN+rVV10": {"on_each_pair's_order": {"agree": 0, "disagree": 0, "too_close_to_tell": 1}, "mean_difference": -0.59, "mean_absolute_difference_as_percent_of_the_mean_size": 11.9}, "LDA against r²SCAN+rVV10": {"on_each_pair's_order": {"agree": 0, "disagree": 0, "too_close_to_tell": 1}, "mean_difference": -0.625, "mean_absolute_difference_as_percent_of_the_mean_size": 12.6}, "HSE06 against r²SCAN+rVV10": {"on_each_pair's_order": {"agree": 0, "disagree": 0, "too_close_to_tell": 1}, "mean_difference": 1.17, "mean_absolute_difference_as_percent_of_the_mean_size": 23.7}}}, {"quantity": "the barrier to uniform reversal by the tetragonal structure, in meV per formula unit"}, {"quantity": "the polarisation that reverses by the tetragonal structure, in μC/cm²", "methods_and_checks": ["DFT, from structures that the learned potential PET-MAD proposed. Each semilocal functional has its own relaxations, and any other method is a single point on those of r²SCAN+rVV10. A film is a bulk cell, strained from its own composition's stress-free polar phase. The nearest checks against measurements follow, for r²SCAN+rVV10. The polarisation by the tetragonal route, against spontaneous ones inferred from Y-doped HfO2 films: 12% off on 3 values (mark 20%). This met our marks. That polarisation, against √3 times the remanent one of (111) HfO2 films with Ce, Y or Zr: 2.1 times as large on 5 values (mark 20%); the changes are 46% off; 2 of 2 go the right way. This missed our marks. A remanent value counts only the part of a film that is polar and switches."], "agreement": {"margin": 0.3, "all methods": {"on_each_pair's_order": {"agree": 1, "disagree": 0}}, "r²SCAN against r²SCAN+rVV10": {"on_each_pair's_order": {"agree": 1, "disagree": 0}, "mean_difference": -2.05, "mean_absolute_difference_as_percent_of_the_mean_size": 4.2}, "PBEsol against r²SCAN+rVV10": {"on_each_pair's_order": {"agree": 1, "disagree": 0}, "mean_difference": 0.4}}}]}